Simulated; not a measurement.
{"formula": "ZnS", "space_group": "F-43m", "property": "point defect", "of": {"defect": "Sb on S's site"}, "method": {"name": "r²SCAN supercell at one k-point, searched from several starting structures in PBEsol, corrected for its size, and set against HSE06's band edges, with the energies of the states that are stable or nearly so from a larger supercell of 128 atoms", "program": "VASP 6.6.1, with our DFT code for the band edges and the permittivity, and pydefect 0.10.1 for the correction", "known_error": "This sort of defect wasn't checked systematically, but donors' levels deeper than 0.1 eV were 0.4 eV from measured ones on average, and anion vacancies' 0.6 eV, and localised holes were up to 0.8 eV too deep; formation energies were 0.5 eV off for Schottky and Frenkel pairs, nearly all in halides, and a like calculation of neutral oxygen vacancies was 0.8 eV off; those tests had no larger supercell."}, "notes": ["The remaining notes are on the crystal's structure and ground state.", "The gap in r²SCAN is typically 20 to 30% too narrow, by our tests."], "caution": "Some of these results are doubtful; see the notes after them.", "structure": {"cell": {"a": 5.39}, "sites": [["Zn", "4a", 0, 0, 0], ["S", "4c", 0.25, 0.25, 0.25]], "relaxed_in": "r²SCAN", "starting_structure": "a measured one from the Crystallography Open Database"}, "values": {"host_band_gap_eV": 3.37, "stable_charges": [2, 1, 0, -1], "transition_levels": [{"charges": "+2/+1", "above_valence_band_eV": 0.28, "below_conduction_band_eV": 3.09}, {"charges": "+1/0", "above_valence_band_eV": null, "below_conduction_band_eV": null}, {"charges": "0/-1", "above_valence_band_eV": 1.64, "below_conduction_band_eV": 1.73, "kind": "hole localised at the defect"}], "formation_energy_with_fermi_level_at_valence_band_top_eV": {"+3": 0.93, "+2": 0.57, "+1": 0.85, "0": 1.75, "-1": 3.38}, "formation_energy_with_fermi_level_in_mid_gap_eV": 1.7, "growth_for_these_energies": {"favours_the_defect": "most", "chemical_potentials_from_elements_at_0_K_eV": {"Sb": -0.15, "S": -1.96}, "in_equilibrium_with": ["elemental Zn", "solid ZnSb₂ (structure by analogy)"]}, "unpaired_electrons": {"+2": null, "+1": 2, "0": 1, "-1": 0}}, "ground_state": {"method": "r²SCAN", "program": "our DFT code", "energy_above_hull_meV_per_atom": 0, "magnetic_order": "none"}, "notes_on_the_results": {"notes": ["Charges from +3 to −1 were calculated, in a supercell of 54 atoms whose images lie 11.4 Å apart. There, at one mean-value k-point, away from Γ, VASP relaxed 16 defect structures with PBEsol, and then, with r²SCAN, the best at each charge that the defect held. A relaxation stops, often at its first step in the second functional, once it is predicted to gain under 4 meV more in the first or 8 meV in the second, and that gain is counted. One that runs out of steps may have up to 50 meV left. The size correction (after Kumagai and Oba) uses a static permittivity of 8.5.", "Aligned by the mean electrostatic potential, HSE06's valence-band top lies 0.46 eV below r²SCAN's, and its conduction-band bottom 0.20 eV above r²SCAN's, whose gap is 2.71 eV with the supercell's settings. Unless it is said below, a deep level stays put while those edges move, so its depth changes by that edge's shift.", "With r²SCAN, VASP also relaxed the states that are stable or nearly so in a larger supercell, of 128 atoms whose images lie 15.2 Å apart, and corrected them likewise. That changed their energies by −0.05 eV at +2, +0.05 eV at +1, +0.03 eV at 0, +0.05 eV at 0 with the hole trapped and −0.12 eV at −1. The results include those changes, while the structures, the relaxation that follows a capture and any other state's energy are the first cell's. Counting from the valence-band top, the first cell alone gave (+2/+1) at 0.18 eV; (+1/0) unsettled at 0.90 eV; (0/−1) at 1.80 eV. A still larger cell might move (+2/+1) and (0/−1) by up to as much again, either way.", "The level (+1/0) isn't settled, since if the localised hole comes out too deep, it comes out too near the valence band. The crossing (+1/−1) doesn't depend on that, and lies 1.27 eV above the valence-band top. At the level (0/−1) the hole is localised on a single Sb (one with 4 Zn neighbours). Its energy is taken from the orbital that it empties, in the distorted cell with that orbital filled, since r²SCAN would spread it out, and moves with the valence-band top from r²SCAN to HSE06.", "At a charge of −1, it has 4 Zn at 2.46 Å, where S had 4 Zn at 2.33 Å. At a charge of +1, with two unpaired electrons and 42% of the atoms' spin on one Sb, it has 4 Zn at 2.55 to 2.67 Å, where S had 4 Zn at 2.33 Å. At a charge of +2, with three unpaired electrons and 46% of the atoms' spin on one Sb, it has 4 Zn at 2.75 Å, where S had 4 Zn at 2.33 Å. At a charge of 0 the defect has the localised hole. 36% of its orbital is on one Sb, with 22% in all on two Zn and 19% in all on two S nearby. The Sb's 4 bonds to Zn, of 2.46 Å, lengthen by between 0.02 and 0.13 Å.", "The following capture's numbers are only for information, and aren't settled, since the carrier is loosely trapped, and in GaN such a one's emission came out 0.8 eV too low. At a charge of 0 the defect can capture an electron from the conduction-band bottom, which frees 1.73 eV. The atoms then move, by 2.1 amu^½ Å in mass-weighted distance, and give 0.39 eV to phonons, so the emission peaks at 1.34 eV. Of that relaxation, 0.13 eV is the correction for the cell's size, mostly for the ions' polarisation beyond it. The motion and its forces are only those within the cell. By the forces that set off that motion, the phonons' mean energy is 30 meV, and so the Huang–Rhys factor is 13. That makes the band 0.25 eV wide at half its height in the cold, and 0.35 eV at 300 K. The two states' parabolas cross 1.2 eV up, which is the classical barrier to capture without light. Any error in HSE06's gap passes into these energies.", "The spin isn't settled, since in the first supercell, with one unpaired electron the charge of +2 lies only about 0.03 eV higher than with three. That near the valence-band top, and at so high a charge, (+2/+1) may not lie in the gap at all, given the error of the correction for the cell's size.", "These numbers aren't settled, and are only for information. Counted from the valence-band top, the runs put the level (+1/0) at 0.90 eV.", "At a charge of +3, where it isn't stable, the last carriers may be the band's own, which only so small a cell holds near the defect. The size correction reaches 2.1 eV in the first supercell, so the energy at a charge of +3 is less sure. The level (+2/+1) lies inside r²SCAN's own valence band, and would leave the gap if it moved with that edge to HSE06's. In GaN, two holes that spread as far over their neighbours as this one still came out about 0.2 eV too deep in the larger supercell. Each charge's spin was chosen at a k-point that splits degenerate levels, and in PBEsol unless another came close there, so a higher one may be the true one. Only the nearest neighbours are listed, so longer bonds may be left out. HSE06 often makes so wide a gap too narrow, by a few tenths of an eV or, in the widest, by over 2 eV, so levels may lie further from one edge or both than is given, and one just inside the true gap may be missed. The edges' error also passes into the formation energies of charged states, and of those with a shallow or localised carrier.", "The functionals r²SCAN, HSE06 and DD-RSH-CAM agree that this defect can turn positive (a donor level) or negative (an acceptor level), but not on its charges: in r²SCAN and HSE06 it is stable at a charge of +2, +1, 0 and −1; in DD-RSH-CAM at +3, +2, +1, 0 and −1. A level counts here however deep it is, and needn't dope the crystal. Of the levels that can be compared, (+2/+1) differs most: r²SCAN, HSE06 and DD-RSH-CAM put it 8%, 7% and 14% of the way up their gaps, and differ by 7% of the gap. Levels that aren't settled in r²SCAN are left out of this comparison, and the functionals may differ more on those. These results aren't independent: each hybrid starts from r²SCAN's structures and spins and tries no other charge, and r²SCAN takes HSE06's band edges.", "Across a series of dopants on S's site in this crystal, r²SCAN, HSE06 and DD-RSH-CAM mostly agree on the trend of the levels that all three give as values. Among 5 dopants, 12 pairs of those levels have the same charges and lie at least 5% of the gap apart in some functional, and all three put 11 of these pairs in the same order. That leaves out any level that one of them doesn't settle, on which they may agree less."]}, "run_times": {"this_property": ["Our DFT code, r²SCAN single point (2 atoms, 6×6×6 k-mesh): 4 s on 4 vCPUs (AMD EPYC).", "Our DFT code, HSE06 single point (2 atoms, 6×6×6 k-mesh): 4 s on 16 vCPUs (AMD EPYC).", "Our DFT code, r²SCAN single point with band energies (2 atoms, 432 k-points, bands at 4 k-points): 3 s on 4 vCPUs (AMD EPYC).", "Our DFT code, r²SCAN DFPT Γ-point phonons, permittivity and Born charges with their ground state (2 atoms, 7×7×7 k-mesh, further k-points of its own for the field's response): 7 s on 4 vCPUs (AMD EPYC).", "pydefect, finite-size charge corrections, 30 runs: 2 to 4 s each on 4 vCPUs, summing to 68 s.", "Its runs, timed or not, include those on the perfect crystal, and any on an element, but not those behind its hull of competing phases."]}}